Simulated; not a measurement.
{"formula": "CaCr(PO4)2", "space_group": "P-3", "property": "band gap and magnetic moments under pressure", "method": {"name": "r²SCAN+U (U = 1 eV on Cr), from cells of slightly less and more volume with the shape and atoms relaxed, at 0 K", "program": "dft", "known_error": "In our tests of r²SCAN on nine mostly stiff crystals without moments, the gap's dE/d ln V was on average 1.0 eV from the measured one and its dE/dP 7 meV per GPa, though a soft crystal's error per GPa can be many times that, and those tests say nothing of a magnet's slopes."}, "notes": ["The remaining notes are on the crystal's structure and ground state.", "r²SCAN+U can choose the wrong magnetic order, or give one to a crystal that really has none."], "caution": "Some of these results are doubtful; see the notes after them.", "values": {"gap_slope_with_pressure_meV_per_GPa": 24.4, "gap_slope_with_log_volume_eV": -1.65, "least_direct_gap_slope_with_log_volume_eV": -1.73, "log_moment_slope_with_log_volume": 0.38, "hydrostatic_bulk_modulus_GPa": 67.7}, "structure": {"cell": {"a": 4.781, "c": 6.858}, "sites": [["Ca", "1a", 0, 0, 0], ["Cr", "1b", 0, 0, 0.5], ["P", "2d", "1/3", "2/3", 0.2584], ["O", "2d", "1/3", "2/3", 0.0387], ["O", "6g", 0.0574, 0.3377, 0.3309]], "relaxed_in": "r²SCAN+U (U = 1 eV on Cr)", "starting_structure": "a calculated one from the Alexandria database"}, "ground_state": {"method": "r²SCAN+U", "program": "dft", "energy_above_hull_meV_per_atom": 74, "band_gap_eV": 0.41, "magnetic_order": "ferromagnetic", "kind_of_order_is_decided_in_this_method": false}, "notes_on_the_results": {"notes": ["With 2% less and more volume (steps of 0.02 in ln V), and the shape and atoms relaxed, in the same magnetic order, the pressure changes by +1.44 and −1.27 GPa, which is a bulk modulus of 67.7 GPa. Each 1% of volume changes a by 0.34% and c by 0.32%.", "The r²SCAN+U gap changes by +32 meV when squeezed and by −34 meV when stretched, so dE/d ln V is −1.65 eV and dE/dP is 24.4 meV per GPa.", "The least direct gap changes by +34 meV when squeezed and by −35 meV when stretched, so its dE/d ln V is −1.73 eV and its dE/dP is 25.6 meV per GPa.", "The integral of the spin density's size, which is 0.20 μB per atom, changes by −0.74% when squeezed and by +0.76% when stretched, so d ln m/d ln V is 0.38. The net moment doesn't change.", "In this method a strain lowers the structure's energy, so it is mechanically unstable, and these results are for it with its symmetry kept.", "The remaining notes are on the crystal's structure and ground state.", "Another structure of this formula, one from Alexandria in space group C2/m, lies 61 meV per atom below the crystal.", "The magnetic order is undecided, since the lowest states are too close to rank with confidence.", "The gap depends on the order: in r²SCAN+U and on the same k-points, another state, with opposed spins and no net moment, has a gap that is 0.05 eV wider.", "In our tests on oxides of tetravalent or pentavalent Cr, so narrow a gap in r²SCAN with a U was typically a quarter of HSE06's. So it may be several times too narrow, though the only one that we could set against measurement was too wide."]}, "run_times": {"this_property": ["r²SCAN+U relaxation in a fixed cell, 5 runs (12 atoms, 294 k-points, spin-polarised): from 12 s (2 steps) to 26 s (5 steps) on 16 vCPUs (Intel Xeon), summing to 87 s.", "r²SCAN+U single point with band energies, 3 runs (12 atoms, 294 k-points, bands at 33 k-points, spin-polarised): 11 to 19 s each on 16 vCPUs (Intel Xeon), summing to 43 s.", "Together these used 35 vCPU-minutes."]}}